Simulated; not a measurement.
{"formula": "Mn3FeSn2(PO4)6", "space_group": "P1", "property": "Bader charges", "method": {"name": "r²SCAN+U (U = 1.7 eV on Mn and 2.5 eV on Fe), with Bader's analysis of the density", "program": "our DFT code", "known_error": "In our tests on over 100 crystals, our DFT code's and VASP's mean charges of an element differed by 0.01 e in the median, and by about 0.3 e at most, in perchlorates, where our DFT code's match a calculation with all the electrons."}, "notes": ["Sites are numbered by element in the order of the structure's list, and are given only where an element's atoms differ by 0.05 e or more.", "A Bader charge is not an oxidation state: in a salt it's usually smaller, and in an alloy it also counts how the atoms share the space.", "Our own script averages the atoms' charges, and gives any maximum of the density on a bond between two like atoms of a non-metal or metalloid to those atoms.", "The values leave out spin–orbit coupling.", "The remaining notes are on the crystal's structure and ground state.", "In our tests on oxides, the gap in r²SCAN with a U missed measured ones by 0.5 eV on average, and was about as often too wide as too narrow.", "r²SCAN+U can choose the wrong magnetic order, or give one to a crystal that really has none.", "With a U, an order of the d orbitals can distort a crystal far more than it really does."], "caution": "The crystal's structure or ground state is in some doubt; see the notes after the results.", "structure": {"cell": {"a": 8.388, "b": 8.443, "c": 8.511, "alpha": 61.75, "beta": 62.19, "gamma": 62.35}, "sites": [["Mn", "1a", 0, 0, 0], ["Mn", "1a", 0.1825, 0.2035, 0.182], ["Mn", "1a", 0.4858, 0.5003, 0.4937], ["Fe", "1a", 0.6892, 0.7024, 0.69], ["Sn", "1a", 0.3391, 0.3499, 0.3409], ["Sn", "1a", 0.8407, 0.8522, 0.8445], ["P", "1a", 0.093, 0.7931, 0.403], ["P", "1a", 0.2875, 0.6016, 0.8923], ["P", "1a", 0.4021, 0.1019, 0.7824], ["P", "1a", 0.59, 0.8986, 0.2962], ["P", "1a", 0.7836, 0.4106, 0.0893], ["P", "1a", 0.8837, 0.3063, 0.5938], ["O", "1a", 0.0286, 0.8166, 0.2541], ["O", "1a", 0.086, 0.2948, 0.4446], ["O", "1a", 0.0857, 0.7554, 0.91], ["O", "1a", 0.1598, 0.9466, 0.3666], ["O", "1a", 0.2512, 0.0368, 0.8075], ["O", "1a", 0.251, 0.5898, 0.424], ["O", "1a", 0.2764, 0.4541, 0.0954], ["O", "1a", 0.3206, 0.5218, 0.7523], ["O", "1a", 0.3723, 0.1625, 0.935], ["O", "1a", 0.4228, 0.2607, 0.5796], ["O", "1a", 0.4389, 0.0997, 0.2843], ["O", "1a", 0.4418, 0.6811, 0.8387], ["O", "1a", 0.5124, 0.7449, 0.3462], ["O", "1a", 0.5781, 0.4271, 0.235], ["O", "1a", 0.606, 0.9491, 0.7568], ["O", "1a", 0.6721, 0.8542, 0.4429], ["O", "1a", 0.7317, 0.3512, 0.517], ["O", "1a", 0.7362, 0.9147, 0.0938], ["O", "1a", 0.7595, 0.6153, 0.9346], ["O", "1a", 0.8328, 0.2576, 0.0176], ["O", "1a", 0.8366, 0.4562, 0.6717], ["O", "1a", 0.8991, 0.1033, 0.7422], ["O", "1a", 0.9247, 0.3894, 0.164], ["O", "1a", 0.9394, 0.7704, 0.6047]], "relaxed_in": "r²SCAN+U (U = 1.7 eV on Mn and 2.5 eV on Fe)", "starting_structure": "a calculated one from the Alexandria database"}, "values": {"mean_charges_e": {"Mn": 1.73, "Fe": 2.03, "Sn": 2.68, "P": 3.89, "O": -1.5}, "charges_of_unlike_sites_e": {"Mn1": 1.64, "Mn2": 1.61, "Mn3": 1.93, "O1": -1.53, "O2": -1.48, "O3": -1.48, "O4": -1.55, "O5": -1.53, "O6": -1.43, "O7": -1.49, "O8": -1.53, "O9": -1.55, "O10": -1.43, "O11": -1.49, "O12": -1.49, "O13": -1.48, "O14": -1.49, "O15": -1.47, "O16": -1.49, "O17": -1.48, "O18": -1.49, "O19": -1.46, "O20": -1.55, "O21": -1.49, "O22": -1.49, "O23": -1.55, "O24": -1.47}, "mean_basin_volumes_Å3": {"Mn": 9.5, "Fe": 7.7, "Sn": 11.0, "P": 2.9, "O": 15.2}}, "ground_state": {"method": "r²SCAN+U", "program": "our DFT code", "energy_above_hull_meV_per_atom": 97, "magnetic_order": "ferrimagnetic"}, "notes_on_the_results": {"notes": ["The remaining notes are on the crystal's structure and ground state.", "The crystal's relaxation began in space group R3 with 36 atoms in the primitive cell, and didn't keep that symmetry."]}, "run_times": {"this_property": ["Our DFT code, r²SCAN+U single point with Bader charges (36 atoms, 90 k-points, spin-polarised): 2.9 min on 16 vCPUs (AMD EPYC)."]}}